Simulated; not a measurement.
{"material": "amorphous SiO₂/largely crystalline HfO₂ with an oxide layer of 50% Po and 50% Ta", "family": "dipole layers between amorphous silica and largely crystalline hafnia", "design": {"dopant": "Po", "codopant": "Ta", "share": 50}, "added_cations_1e14_per_cm2": {"Po": 3.63, "Ta": 3.63}, "method": "Learned potentials made this structure. NEP89 quenched the two films, and PET-MAD relaxed them, and then, with every mass set to 25 u, melted the middle of the stack at 5000 K, held it at 3200 K for 4.5 ps, cooled it to 1400 K in 9 ps and then to 100 K, and relaxed it. r²SCAN at 500 eV (PAW, Γ point, dipole correction) then relaxed it for up to 12 steps, towards 0.12 eV/Å. Atoms tagged 0 stayed where the potentials put them, and those tagged 2 moved as one body. The undoped stacks' and crystalline oxides' values were calculated beforehand in the DFT code, with the same PAW files. A threshold shift is the vacuum step of a blank, which is the same stack with a layer of HfO₂, less this stack's.", "check_against_measurements": "This method missed its check: for six elements, differences between mean shifts were 0.32 V off, where 0.25 was allowed and predicting no change gives 0.44. That supports a large change's direction, and not its size. The other quantities are unchecked. No measured shift was compared for Po.", "limits": "There is no silicon channel, gate metal or fixed charge, and the layer was put at the interface by hand. The potentials have no explicit long-range electrostatics. PET-MAD's energies favour large dipoles more than r²SCAN's do, so it probably exaggerates differences between layers. The slab's free faces can set its gap. The melt's height is fixed by an assumed volume for each oxide, which the added thickness mostly repeats.", "note": "This is one small glass. Its step scatters from glass to glass by 0.6 to 1.2 V, depending on the layer, so only the mean of many is a prediction. A state's shares are as the DFT code divides it among the atoms, and another division would give other shares.", "zero_of_the_shifts": "The blank only adds HfO₂ to HfO₂, which should shift nothing, yet its vacuum step lies 0.26 ± 0.05 V from that of the stack with no layer, for an unknown cause. So the zero of these shifts is unsure by about that much, and those from the blank were mostly more negative than the measured ones.", "threshold_shift_of_all_cells_V": {"mean": -0.796, "standard_error": 0.076, "cells": 125, "mean_from_the_stack_with_no_layer": -0.512}, "r2SCAN": {"vacuum_step_hafnia_less_silica_eV": 0.101, "slab_gap_eV": 1.971, "highest_filled_state_shares": {"O": 0.95, "Si": 0.0, "Hf": 0.05, "Po": 0.0, "Ta": 0.0}, "lowest_empty_state_shares": {"O": 0.48, "Si": 0.03, "Hf": 0.0, "Po": 0.47, "Ta": 0.01}, "threshold_shift_V": -1.62, "largest_force_left_eV_per_angstrom": 0.083, "dopants": {"Po": {"effective_coordination_number": 3.69, "oxygen_bond_angstrom": 2.086, "share_of_its_oxygens_on_Si": 0.47, "share_of_its_oxygens_on_Hf": 0.4}, "Ta": {"effective_coordination_number": 4.35, "oxygen_bond_angstrom": 1.906, "share_of_its_oxygens_on_Si": 0.16, "share_of_its_oxygens_on_Hf": 0.63}}, "Si_O_Si_bridges": 42, "oxygens_on_one_Si": 12, "O_O_bonds": 0}, "structure_from_the_learned_potentials": {"cell_angstrom": [10.5, 10.5, 30.0], "elements": "O Si O Si O O O Si O O Si Si O O Si Si O Si O Si O O O O O O Si O O Si Si O Si O O O O O O O O O Si O Si Si Si Si O O O O O O O O Si Si O O O O Si Si O O Si O O O O Si O O Hf O Hf O O O O O O O Hf Hf O Hf O O O O O O O O O O O Hf O Hf O O O Hf Hf O Hf O Hf O O O O Hf O O O O O Hf Hf Hf O Hf O Hf O O O O O Hf Hf O Hf Hf Hf O Hf O Hf O Po O O Ta Ta O O O O O Po Ta O O O O Po Ta O O Po O O O O O", "tags": "10011010111001110001011000111001110010000001100101111000100010110011111012112111111111122212211122222221211122212221212122211111222121122221112211111111111111111111111111", "positions_angstrom": [[4.639, 3.472, 11.745], [8.084, 5.656, 6.812], [2.458, 1.23, 8.009], [1.775, 0.975, 12.064], [4.084, 6.317, 10.201], [4.621, 7.228, 5.718], [2.57, 3.178, 10.007], [8.967, 0.831, 7.397], [3.635, 7.233, 12.819], [6.155, 8.246, 10.86], [3.045, 3.532, 11.49], [7.81, 8.662, 7.014], [7.625, 8.585, 8.647], [8.281, 6.728, 10.849], [3.081, 6.501, 11.474], [6.693, 9.299, 9.76], [8.011, 5.58, 8.441], [2.859, 3.557, 5.98], [8.404, 7.239, 6.486], [9.706, 4.987, 16.741], [5.014, 1.647, 7.455], [5.275, 4.301, 16.892], [2.254, 2.484, 12.446], [6.356, 9.006, 6.382], [0.539, 3.223, 8.177], [4.599, 8.04, 8.181], [5.903, 2.456, 11.516], [9.255, 4.384, 10.57], [9.371, 6.492, 16.29], [5.016, 5.669, 6.132], [3.93, 6.607, 8.607], [7.476, 10.409, 10.625], [1.222, 7.397, 9.413], [2.621, 5.011, 11.961], [9.648, 1.973, 6.448], [4.716, 5.544, 7.71], [1.274, 0.855, 10.519], [10.43, 6.488, 9.165], [6.643, 5.344, 6.048], [5.637, 10.237, 8.971], [2.336, 6.854, 8.365], [2.965, 3.714, 7.591], [6.07, 1.26, 8.602], [6.107, 6.134, 12.371], [7.088, 7.271, 11.803], [10.417, 3.417, 6.658], [4.815, 8.59, 6.652], [8.727, 0.292, 11.54], [9.85, 0.458, 8.691], [9.177, 1.773, 11.104], [8.408, 0.144, 13.103], [3.001, 10.404, 12.116], [1.752, 7.263, 10.959], [3.967, 4.629, 5.385], [7.546, 1.38, 7.955], [0.984, 8.976, 9.257], [8.174, 9.331, 14.028], [3.644, 0.997, 6.867], [3.87, 9.921, 6.436], [9.304, 4.615, 6.428], [4.267, 6.825, 15.662], [1.226, 3.705, 5.676], [9.011, 5.783, 9.741], [8.894, 3.257, 11.719], [8.76, 9.914, 6.609], [3.258, 1.998, 5.62], [0.267, 10.281, 9.817], [7.759, 8.121, 13.017], [5.95, 2.202, 9.913], [4.887, 1.597, 17.538], [9.706, 1.471, 15.533], [2.073, 2.758, 8.543], [4.673, 0.79, 15.156], [3.206, 9.167, 22.794], [8.525, 3.765, 19.287], [6.284, 9.892, 20.193], [1.454, 8.053, 23.079], [9.565, 7.688, 18.822], [3.511, 3.556, 19.134], [4.812, 7.762, 20.951], [5.589, 1.132, 12.403], [1.445, 5.264, 20.165], [3.46, 10.175, 20.056], [1.488, 7.676, 20.988], [10.281, 8.215, 16.945], [3.205, 6.299, 20.579], [10.064, 2.514, 18.516], [10.205, 0.14, 24.182], [8.453, 4.238, 24.608], [4.952, 4.237, 24.615], [8.43, 7.944, 20.986], [8.456, 1.432, 24.557], [1.457, 9.492, 24.606], [1.548, 2.675, 20.798], [8.694, 9.416, 17.286], [10.234, 4.939, 18.31], [10.204, 9.168, 22.792], [8.453, 9.49, 24.608], [4.954, 6.68, 24.558], [3.206, 5.387, 24.184], [10.201, 1.39, 22.597], [3.206, 0.137, 24.184], [1.451, 6.682, 24.551], [8.377, 2.704, 20.981], [1.45, 1.433, 24.554], [7.929, 8.914, 19.202], [10.302, 6.674, 20.395], [5.11, 2.202, 20.604], [6.705, 0.138, 24.184], [3.207, 3.918, 22.793], [8.453, 2.802, 23.082], [6.518, 7.423, 18.999], [6.7, 3.919, 22.794], [3.206, 1.391, 22.602], [4.955, 9.488, 24.611], [1.394, 3.618, 18.908], [6.699, 6.641, 22.602], [0.661, 10.23, 17.029], [6.702, 9.169, 22.792], [4.836, 5.206, 20.868], [10.204, 6.64, 22.598], [8.453, 8.053, 23.082], [6.703, 5.387, 24.186], [2.544, 0.485, 16.813], [8.186, 4.335, 17.012], [4.692, 8.931, 19.166], [8.589, 5.386, 20.482], [9.42, 0.827, 17.525], [1.457, 4.24, 24.608], [3.206, 6.641, 22.6], [4.958, 1.431, 24.56], [3.817, 6.986, 18.68], [8.456, 6.679, 24.552], [3.166, 1.553, 20.348], [6.536, 6.21, 20.581], [10.205, 3.916, 22.793], [4.954, 8.051, 23.083], [1.456, 2.802, 23.08], [10.205, 5.388, 24.181], [2.19, 1.616, 18.426], [7.012, 1.204, 20.523], [9.632, 8.958, 14.752], [4.953, 2.8, 23.084], [6.703, 1.393, 22.6], [6.675, 5.818, 16.919], [8.612, 0.333, 19.439], [7.579, 1.348, 16.676], [2.754, 6.86, 17.056], [0.319, 2.496, 14.615], [9.885, 9.743, 11.085], [6.583, 4.743, 19.02], [3.551, 9.364, 17.402], [7.26, 3.225, 11.995], [1.379, 7.646, 15.523], [4.571, 10.139, 13.475], [6.116, 0.341, 16.46], [6.896, 9.678, 14.975], [1.906, 1.984, 15.449], [1.357, 7.603, 18.019], [6.7, 5.7, 14.855], [4.843, 5.723, 13.986], [5.244, 3.231, 18.501], [0.035, 4.095, 15.684], [6.994, 2.374, 18.87], [1.15, 8.846, 13.852], [2.703, 9.811, 14.72], [9.824, 3.314, 13.044], [6.165, 9.546, 17.758], [0.697, 0.667, 13.242], [2.268, 5.13, 17.286]]}, "structure_after_r2SCAN": {"cell_angstrom": [10.5, 10.5, 30.0], "elements": "O Si O Si O O O Si O O Si Si O O Si Si O Si O Si O O O O O O Si O O Si Si O Si O O O O O O O O O Si O Si Si Si Si O O O O O O O O Si Si O O O O Si Si O O Si O O O O Si O O Hf O Hf O O O O O O O Hf Hf O Hf O O O O O O O O O O O Hf O Hf O O O Hf Hf O Hf O Hf O O O O Hf O O O O O Hf Hf Hf O Hf O Hf O O O O O Hf Hf O Hf Hf Hf O Hf O Hf O Po O O Ta Ta O O O O O Po Ta O O O O Po Ta O O Po O O O O O", "tags": "10011010111001110001011000111001110010000001100101111000100010110011111012112111111111122212211122222221211122212221212122211111222121122221112211111111111111111111111111", "positions_angstrom": [[4.65, 3.458, 11.745], [8.084, 5.656, 6.812], [2.458, 1.23, 8.009], [1.827, 0.986, 11.997], [4.089, 6.308, 10.19], [4.621, 7.228, 5.718], [2.594, 3.199, 9.991], [8.967, 0.831, 7.397], [3.653, 7.255, 12.793], [6.151, 8.258, 10.844], [3.064, 3.552, 11.477], [7.81, 8.662, 7.014], [7.625, 8.585, 8.647], [8.292, 6.738, 10.822], [3.102, 6.513, 11.473], [6.7, 9.308, 9.755], [8.011, 5.58, 8.441], [2.859, 3.557, 5.98], [8.404, 7.239, 6.486], [9.829, 5.018, 16.576], [5.014, 1.647, 7.455], [5.377, 4.404, 16.77], [2.237, 2.514, 12.413], [6.356, 9.006, 6.382], [0.539, 3.223, 8.177], [4.599, 8.04, 8.181], [5.93, 2.465, 11.497], [9.271, 4.389, 10.517], [9.47, 6.52, 16.129], [5.016, 5.669, 6.132], [3.93, 6.607, 8.607], [7.506, 10.412, 10.594], [1.222, 7.398, 9.411], [2.642, 5.023, 11.96], [9.648, 1.973, 6.448], [4.716, 5.544, 7.71], [1.296, 0.883, 10.456], [10.43, 6.488, 9.165], [6.643, 5.344, 6.048], [5.637, 10.237, 8.971], [2.336, 6.854, 8.365], [2.965, 3.714, 7.591], [6.07, 1.26, 8.602], [6.103, 6.147, 12.317], [7.096, 7.276, 11.77], [10.417, 3.417, 6.658], [4.815, 8.59, 6.652], [8.75, 0.32, 11.506], [9.85, 0.458, 8.691], [9.177, 1.793, 11.038], [8.432, 0.191, 13.062], [3.113, 10.499, 11.995], [1.757, 7.257, 10.951], [3.967, 4.629, 5.385], [7.546, 1.38, 7.955], [0.984, 8.976, 9.257], [8.228, 9.348, 13.952], [3.644, 0.997, 6.867], [3.87, 9.921, 6.436], [9.304, 4.615, 6.428], [4.418, 6.94, 15.503], [1.226, 3.705, 5.676], [9.016, 5.79, 9.726], [8.911, 3.272, 11.664], [8.76, 9.914, 6.609], [3.258, 1.998, 5.62], [0.283, 10.293, 9.802], [7.79, 8.142, 12.948], [5.952, 2.219, 9.891], [4.994, 1.678, 17.364], [9.833, 1.521, 15.38], [2.073, 2.758, 8.543], [4.713, 0.8, 15.001], [3.346, 9.244, 22.609], [8.656, 3.801, 19.122], [6.432, 9.928, 20.021], [1.594, 8.13, 22.895], [9.713, 7.707, 18.646], [3.62, 3.554, 18.972], [4.968, 7.807, 20.753], [5.662, 1.127, 12.363], [1.587, 5.316, 19.976], [3.611, 10.243, 19.856], [1.631, 7.731, 20.784], [10.408, 8.238, 16.795], [3.333, 6.356, 20.413], [10.178, 2.546, 18.319], [10.345, 0.217, 23.998], [8.593, 4.314, 24.424], [5.092, 4.314, 24.431], [8.567, 7.997, 20.799], [8.596, 1.508, 24.373], [1.596, 9.568, 24.421], [1.662, 2.731, 20.606], [8.831, 9.441, 17.118], [10.373, 4.973, 18.131], [10.344, 9.244, 22.608], [8.593, 9.566, 24.424], [5.094, 6.757, 24.374], [3.346, 5.464, 24.0], [10.341, 1.467, 22.413], [3.346, 0.213, 24.0], [1.591, 6.758, 24.366], [8.515, 2.742, 20.787], [1.59, 1.51, 24.37], [8.087, 8.956, 19.042], [10.454, 6.716, 20.242], [5.247, 2.251, 20.406], [6.844, 0.215, 24.0], [3.347, 3.994, 22.609], [8.592, 2.878, 22.898], [6.692, 7.439, 18.783], [6.84, 3.995, 22.61], [3.346, 1.467, 22.418], [5.095, 9.565, 24.427], [1.513, 3.636, 18.745], [6.839, 6.718, 22.418], [0.782, 10.262, 16.832], [6.842, 9.246, 22.608], [4.973, 5.248, 20.639], [10.344, 6.716, 22.413], [8.593, 8.13, 22.897], [6.843, 5.463, 24.002], [2.665, 0.531, 16.651], [8.315, 4.356, 16.833], [4.84, 8.99, 19.004], [8.724, 5.435, 20.291], [9.548, 0.853, 17.361], [1.597, 4.316, 24.423], [3.345, 6.717, 22.416], [5.098, 1.508, 24.376], [3.972, 7.045, 18.506], [8.596, 6.755, 24.368], [3.293, 1.606, 20.196], [6.676, 6.259, 20.417], [10.345, 3.992, 22.608], [5.094, 8.127, 22.899], [1.596, 2.878, 22.896], [10.345, 5.464, 23.997], [2.29, 1.651, 18.248], [7.148, 1.244, 20.359], [9.716, 8.968, 14.599], [5.093, 2.877, 22.9], [6.843, 1.469, 22.416], [6.842, 5.847, 16.813], [8.749, 0.375, 19.265], [7.686, 1.354, 16.488], [2.908, 6.922, 16.9], [0.448, 2.54, 14.471], [9.914, 9.765, 11.075], [6.738, 4.792, 18.84], [3.737, 9.441, 17.192], [7.283, 3.251, 11.957], [1.455, 7.607, 15.316], [4.621, 10.13, 13.371], [6.189, 0.394, 16.328], [6.928, 9.656, 14.872], [2.039, 2.028, 15.285], [1.525, 7.708, 17.835], [6.785, 5.676, 14.745], [4.939, 5.695, 13.965], [5.371, 3.292, 18.364], [0.185, 4.148, 15.52], [7.114, 2.412, 18.692], [1.213, 8.819, 13.724], [2.743, 9.808, 14.562], [9.883, 3.353, 12.943], [6.319, 9.614, 17.614], [0.751, 0.636, 13.148], [2.419, 5.2, 17.097]]}, "run_times": ["melt and quench of 2 cells with the learned potential PET-MAD, 64 runs (170 atoms): 2,126 to 9,686 s each on 4 vCPUs (AMD EPYC, Intel Xeon).", "r²SCAN relaxation, 126 runs (170 atoms): 477 to 2,727 s each on 16 vCPUs (AMD EPYC, Intel Xeon).", "HSE06 single point, 4 runs (170 atoms): 732 to 1,342 s each on 16 vCPUs (AMD EPYC, Intel Xeon)."]}